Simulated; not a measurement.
{"formula": "LaPd3Ga9", "space_group": "C2/m", "property": "optical response and colour of a metal", "method": {"name": "r²SCAN", "program": "dft", "known_error": "In our tests on 21 metals, its reflectance near 633 nm missed the measured one by 4 percentage points in the median, but by 19 to 28 in copper, TiN and AuAl₂, and in an earlier test by 38 in VN."}, "notes": ["The spectrum is that of independent particles, without local fields or spin–orbit coupling. The free electrons' damping isn't calculated, but taken as 0.1 eV. The transitions between bands are smeared by 0.1 eV, and their lifetimes, which would smooth peaks and dips, are left out.", "A reflectance is a flat surface's at normal incidence, and the colour is that of its mirror reflection in daylight. They and ε are means over polarisations. The film is free-standing and has that mean ε, and the sunlight is AM1.5G. The sphere is far smaller than the wavelength, and a value for a range is a mean over photon energy.", "r²SCAN misplaces the f levels of La, so the transitions from or to them are unreliable.", "The lowest plasmon is taken as the first energy at which ε₁ rises through zero with an ε₂ under 2, or under 5 if that zero is sharp. The strongest peak of energy loss can lie far higher. Over 8 eV ε₁ often grazes zero, so the plasmon can be many eV wide, and another zero could have counted. Its energy hasn't been tested against measurement."], "structure": {"cell": {"a": 5.516, "b": 12.67, "c": 6.842, "beta": 111.74}, "sites": [["La", "2a", 0, 0, 0], ["Pd", "2d", 0, 0.5, 0.5], ["Pd", "4e", 0.25, 0.25, 0], ["Ga", "2c", 0, 0, 0.5], ["Ga", "8j", 0.1004, 0.391, 0.213], ["Ga", "8j", 0.1803, 0.18, 0.3475]], "relaxed_in": "r²SCAN", "starting_structure": "a calculated one from the Alexandria database"}, "values": {"unscreened_plasma_energy_of_free_electrons_eV": 4.35, "least_unscreened_plasma_energy_over_polarisations_eV": 4.19, "polarisation_of_plasmon_and_onset": "none, as they are those of the mean ε", "lowest_plasmon_eV": 14.03, "interband_onset_eV": null, "reflectance_percent": {"450 nm": 63, "550 nm": 66, "633 nm": 68, "650 nm": 68}, "permittivity_at_633_nm": {"ε1": -12, "ε2": 29}, "interband_ε2": {"0.5 eV": 122, "0.75 eV": 77, "1 eV": 56, "1.25 eV": 44, "1.5 eV": 39, "2 eV": 28, "3 eV": 15, "5 eV": 8.1}, "plasmonic_quality_−ε1/ε2_at_633_nm": 0.4, "colour_CIELAB": {"L*": 85, "a*": 0, "b*": 3, "C*": 3}, "sunlight_absorbed_by_an_opaque_piece_percent": 31, "daylight_through_a_10_nm_film_percent": 16, "width_of_hyperbolic_range_eV": 0.0, "absorption_of_a_small_sphere_in_water_um2_per_um3": {"400 to 700 nm": 12, "700 to 1350 nm": 3.3}, "mean_interband_ε2_from_800_to_2500_nm": 62}, "ground_state": {"method": "r²SCAN", "program": "dft", "energy_above_hull_meV_per_atom": 112, "magnetic_order": "none"}, "notes_on_the_results": {"notes": ["The free electrons' plasma energy is 4.35 eV (4.6 nearly perpendicular to the bc plane, 4.2 along b and 4.2 at 7° from c). With the transitions between bands, the lowest plasmon lies at 14.03 eV, where the mean ε₁ rises through zero and ε₂, with the free electrons' part, is 0.57.", "The mean ε₂ of the transitions between bands is already over 1 at 0.3 eV, the lowest energy that is looked at, so no onset is given. A clear window, in which it stays under 1 just above the plasmon, is looked for only where the plasmon lies under 5 eV.", "At 633 nm, depending on the polarisation, the reflectance runs from 64 to 70%, a contrast of 6 points.", "The absorption of a small sphere of it in water has no strong, clear peak between 0.5 and 5 eV, but rises to 64 μm² per μm³ by 5 eV. The sphere's plasmon needs ε₁ near −3.5 and a small ε₂."]}, "run_times": {"this_property": ["r²SCAN single point with independent-particle optics (13 atoms, 324 k-points, 186 bands, k·p interpolation between the k-points): 48 s on 16 vCPUs (AMD EPYC)."]}}